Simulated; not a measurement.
{"formula": "AgHgI3", "space_group": "C2/m", "property": "Bader charges", "method": {"name": "r²SCAN+rVV10, with Bader's analysis of the density", "program": "our DFT code", "known_error": "In our tests on over 100 crystals, our DFT code's and VASP's mean charges of an element differed by 0.01 e in the median, and by about 0.3 e at most, in perchlorates, where our DFT code's match a calculation with all the electrons."}, "notes": ["Sites are numbered by element in the order of the structure's list, and are given only where an element's atoms differ by 0.05 e or more.", "A Bader charge is not an oxidation state: in a salt it's usually smaller, and in an alloy it also counts how the atoms share the space.", "Our own script averages the atoms' charges, and gives any maximum of the density on a bond between two like atoms of a non-metal or metalloid to those atoms.", "The values leave out spin–orbit coupling.", "The remaining notes are on the crystal's structure and ground state.", "r²SCAN+rVV10 puts Cu's and Ag's filled d levels too high, so such a compound's gap is typically 1 to 2 eV too narrow, and can close."], "values": {"mean_charges_e": {"Ag": 0.38, "Hg": 0.43, "I": -0.27}, "charges_of_unlike_sites_e": {"I1": -0.22, "I2": -0.32, "I3": -0.27}, "mean_basin_volumes_Å3": {"Ag": 23.7, "Hg": 28.0, "I": 44.0}}, "structure": {"cell": {"a": 14.518, "b": 4.329, "c": 11.726, "beta": 94.18}, "sites": [["Ag", "4i", 0.1638, 0, 0.3897], ["Hg", "4i", 0.4299, 0, 0.2078], ["I", "4i", 0.1365, 0, 0.9289], ["I", "4i", 0.3635, 0, 0.4292], ["I", "4i", 0.3761, 0, 0.7693]], "relaxed_in": "r²SCAN+rVV10", "starting_structure": "a calculated one from the Alexandria database"}, "ground_state": {"method": "r²SCAN+rVV10", "program": "our DFT code", "energy_above_hull_meV_per_atom": 28, "magnetic_order": "none"}, "run_times": {"this_property": ["Our DFT code, r²SCAN+rVV10 single point with Bader charges (10 atoms, 108 k-points): 23 s on 16 vCPUs (Intel Xeon)."]}}